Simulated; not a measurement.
{"title": "Cl* + H* → HCl(g), at the two atoms of one dimer (Si–Cl and Si–H) on otherwise H-covered Si(001)-2×1, with one P atom in the nearest like top site that isn't bonded to the site", "sort": "recombinative desorption", "process": "epitaxy on Si from the vapour, or its doping, pretreatment or contamination", "equation": "Cl* + H* → HCl(g)", "surface": "H-covered Si(001)-2×1, with one P atom in the nearest like top site that isn't bonded to the site: rows of dimers, eight to a cell. Each dangling bond bears H, except on P and at the reacting site. The site is the two atoms of one dimer (Si and Si), of which the first bears Cl and the second H. In the equation, * marks a group on the surface.", "series": [{"series": "recombinative desorption, as a guest atom changes (reaction: Cl* + H* → HCl(g); crystal: Si; face: (001)-2×1; cover of the other sites: H; at the two atoms of one dimer (Si–Cl and Si–H))", "what_changes": "a guest atom", "here": "with one P atom in the nearest like top site that isn't bonded to the site"}, {"series": "recombinative desorption, as the reaction changes (crystal: Si; face: (001)-2×1; cover of the other sites: H; site: the two atoms of one dimer; a guest atom: with one P atom in the nearest like top site that isn't bonded to the site)", "what_changes": "the reaction", "here": "Cl* + H* → HCl(g), at the two atoms of one dimer (Si–Cl and Si–H)"}, {"series": "recombinative desorption, as the cover of the other sites changes (reaction: Cl* + H* → HCl(g); crystal: Si; face: (001)-2×1; a guest atom: with one P atom in the nearest like top site that isn't bonded to the site; at the two atoms of one dimer (Si–Cl and Si–H))", "what_changes": "the cover of the other sites", "here": "H"}, {"series": "recombinative desorption, as the site changes (reaction: Cl* + H* → HCl(g); crystal: Si; face: (001)-2×1; cover of the other sites: H; a guest atom: with one P atom in the nearest like top site that isn't bonded to the site)", "what_changes": "the site", "here": "at the two atoms of one dimer (Si–Cl and Si–H)"}], "method": {"slab": "The slab has 7 atomic layers, and was built at the bulk's r²SCAN+rVV10 lattice constants. Its lowest two layers are held, as is the underside's ending of H. The top's reconstruction and cover were chosen, and weren't tested against others. For this record DFT relaxed all but the 64 held atoms of the slab's 159 (Si₁₁₁PH₄₆Cl), in a periodic cell of 15.37 by 15.37 Å at 90° (2.36 nm²) that is 25 Å high.", "dft": "Plane-wave PAW DFT in our DFT code, with a cutoff of 510 eV (around which the plane waves fade out), the single k-point (0.25, 0.25), Gaussian smearing of 0.02 eV and a dipole correction. Each gas is one molecule in a box, at the same cutoff. Structures were converged on r²SCAN+rVV10's own forces, to 0.03 eV/Å unless a doubt says otherwise, by our optimiser, in which a learned potential only chooses the next point. Each energy is then a single point with a search for lower electronic states, magnetic ones included. The values in HSE06-D3(BJ), rev-vdW-DF2 and RPBE are such single points on r²SCAN+rVV10's structures, and not those methods' own minima or saddles. RPBE has no dispersion term, so can put a state that dispersion binds, as it does a large adsorbed molecule, far too high.", "search": "Paths were searched with the potential PET-MAD (PET-MAD-S 1.6, learned from r²SCAN without spin), with D3(BJ) added. From 3 choices of reacting atoms it relaxed 95 poses with the bonds half made, tried to climb from 3 of them to saddles, and drove the bonds from 10 other starts, and found 7 paths, repeats included. 2 of the lowest paths were then tried in DFT. The record gives one that runs downhill from the gas if there is one, and otherwise the lowest, preferring those without side reactions. A lower path, or another reaction altogether, may exist.", "zero_point_terms": "They are harmonic, from the vibrations of 8 atoms at and around the reacting bonds, with all the others held. Each is for r²SCAN+rVV10's own states, and needn't suit a method whose value is between others."}, "known_errors": ["This sort of step missed our check against measurements. Against 6 measured barriers to the desorption of H₂ from Si, Ge and diamond, and of HCl and HBr from Ge, with zero-point terms added and the lowest of our mechanisms for each, r²SCAN+rVV10 was off by 0.33 eV on average (15% of their mean size), and too high in 4. On the same structures the error was 0.34 eV (15%) in HSE06-D3(BJ), 0.43 eV (19%) in rev-vdW-DF2, 0.49 eV (21%) in RPBE. Of 8 differences over 0.3 eV between those cases, r²SCAN+rVV10 had the right sign in 8, and was off by 0.63 eV (39%) on average. Most of the references rest on desorption peaks with an assumed prefactor, and are uncertain by about 15%. The largest misses, on diamond, are each for one mechanism. ", "In 94 random steps of this kind, a second search with two to four times the tries found a path more than 0.1 eV lower, or one with no barrier, in 6, where barriers averaged 1.0 eV. Six slower ones hadn't ended, and neither search can find a mechanism that wasn't among its routes.", "On our structures, mostly of non-metals, VASP's single points repeated 133 of r²SCAN+rVV10's barriers to 0.008 eV on average (1% of their mean size), and 159 reaction energies to 0.012 eV (1%). A finer k-mesh moved such values by under 0.01 eV on average (under 1%), and by 0.17 eV at most.", "Energies are electronic ones, extrapolated to no smearing, with no zero-point, thermal or entropy terms and no spin–orbit coupling. They hold for this slab and coverage, and the slab's size wasn't varied for this case."], "doubts": ["Some of these results are doubtful; see the notes after them."], "reacting_bonds": {"site_and_mechanism": "the two groups join and leave", "bonds_to_form": ["Cl159–H158"], "bonds_to_break": ["Si12–H158"], "pairs_that_the_search_drew_together": ["Si12–Cl159"], "bonds_free_to_break_or_stay": ["Si11–Cl159"]}, "outcome": "No saddle was found. The path rose to a shallow minimum 2.89 eV above its start. So as far as it was followed, the step needs only the rise to the products apart. The rest of the way to the gas wasn't calculated.", "values": [{"quantity": "rise with no saddle", "definition": "The energy of the products apart less that of the surface before the step. r²SCAN+rVV10 found no saddle on the way. The other methods didn't test for one.", "eV": {"r²SCAN+rVV10": 3.04, "HSE06-D3(BJ)": 2.99, "rev-vdW-DF2": 2.79, "RPBE": 2.49}, "agreement": "The slab's 3 methods with dispersion span 0.25 eV, or 8% of r²SCAN+rVV10's value.", "zero_point_term_to_add_eV": {"r²SCAN+rVV10": -0.08}}, {"quantity": "largest rise", "definition": "Each method's own largest rise from one state to a later one, between the reactants and the products, among the states that it calculated. In r²SCAN+rVV10 it's from the surface before the step to the products apart.", "eV": {"r²SCAN+rVV10": 3.04, "HSE06-D3(BJ)": 2.99, "rev-vdW-DF2": 2.79, "RPBE": 2.65}, "agreement": "The slab's 3 methods with dispersion span 0.25 eV, or 8% of r²SCAN+rVV10's value.", "zero_point_term_to_add_eV": {"r²SCAN+rVV10": -0.08}}, {"quantity": "reaction energy", "definition": "The energy of the products apart less that of the surface before the step. It's negative where the step releases energy. The surface after is the lowest of 3 relaxed forms.", "eV": {"r²SCAN+rVV10": 3.04, "HSE06-D3(BJ)": 2.99, "rev-vdW-DF2": 2.79, "RPBE": 2.49}, "agreement": "The slab's 3 methods with dispersion agree on the sign, and span 0.25 eV, or 8% of r²SCAN+rVV10's value. RPBE, without dispersion, has the same sign as r²SCAN+rVV10.", "zero_point_term_to_add_eV": {"r²SCAN+rVV10": -0.08}}, {"quantity": "reaction energy before anything leaves", "definition": "The energy of the path's end less that of the surface before the step.", "eV": {"r²SCAN+rVV10": 2.89, "HSE06-D3(BJ)": 2.82, "rev-vdW-DF2": 2.73, "RPBE": 2.65}, "agreement": "The slab's 3 methods with dispersion agree on the sign, and span 0.16 eV, or 6% of r²SCAN+rVV10's value. RPBE, without dispersion, has the same sign as r²SCAN+rVV10.", "zero_point_term_to_add_eV": {"r²SCAN+rVV10": -0.07}}, {"quantity": "desorption energy of what leaves", "definition": "The energy of the products apart less that of the path's end. It includes the surface's relaxation afterwards, and no barrier to it was searched for.", "eV": {"r²SCAN+rVV10": 0.15, "rev-vdW-DF2": 0.06}, "zero_point_term_to_add_eV": {"r²SCAN+rVV10": -0.01}}], "states": {"about": "All of these are r²SCAN+rVV10's, unless a key names another method. An atom's number is its place in the cell, and a bonded neighbour is any atom within about 1.3 times the sum of the covalent radii, which at a saddle can be a mere contact. Energies count from the surface before the step, with any arriving gas far away. Stiff vibrations are the harmonic ones above 1300 cm⁻¹, of the atoms around the reacting bonds alone. Bader's charges are left out where their basins were doubtful, and on a slab with covalent bonds between like atoms, where their signs can mislead. Löwdin's are on another scale, and are too positive by the electrons that their orbitals miss, as their mean shows. Atoms' moments are Hirshfeld's. A slab's gap and edges are those of the whole thin slab at its k-points, surface states and underside included, so they aren't the material's own. Those points omit Γ, so they can overstate even the slab's gap, and serve only to compare states. Where a molecule has no bound empty level, its LUMO is a state of its box. The dipole is the whole cell's, and is positive where its positive end is on top.", "in_order": [{"state": "the surface before the step", "is": "a minimum", "energy_eV": 0.0, "lengths_Å": {"Cl159–H158": 3.73, "Si12–H158": 1.49, "Si12–Cl159": 3.71, "Si11–Cl159": 2.08}, "stiff_vibrations_per_cm": [2164], "bonded_neighbours_Å": {"Si11": "Cl159 2.08, Si27 2.37, Si23 2.38, Si12 2.41", "Si12": "H158 1.49, Si24 2.35, Si28 2.36, Si11 2.41", "H158": "Si12 1.49", "Cl159": "Si11 2.08"}, "loewdin_charges_e": {"Si11": 0.37, "Si12": 0.14, "H158": -0.04, "Cl159": -0.24, "mean of all atoms": 0.04}, "gap_eV": {"r²SCAN+rVV10": 1.93, "HSE06-D3(BJ)": 2.38}, "band_edges_from_the_vacuum_eV": {"r²SCAN+rVV10": {"highest_filled": -5.51, "lowest_empty": -3.59}, "HSE06-D3(BJ)": {"highest_filled": -5.77, "lowest_empty": -3.38}}, "dipole_e_Å": 0.0}, {"state": "the path's start", "is": "a minimum", "energy_eV": 0.0, "lengths_Å": {"Cl159–H158": 3.72, "Si12–H158": 1.49, "Si12–Cl159": 3.71, "Si11–Cl159": 2.08}}, {"state": "the path's end", "is": "a minimum", "energy_eV": 2.89, "lengths_Å": {"Cl159–H158": 1.3, "Si12–H158": 2.97, "Si12–Cl159": 3.99, "Si11–Cl159": 3.92}, "stiff_vibrations_per_cm": [2675], "bonded_neighbours_Å": {"Si11": "Si12 2.29, Si27 2.35, Si23 2.36", "Si12": "Si11 2.29, Si24 2.32, Si28 2.33", "H158": "Cl159 1.30", "Cl159": "H158 1.30"}, "loewdin_charges_e": {"Si11": -0.03, "Si12": 0.04, "H158": 0.23, "Cl159": -0.2, "mean of all atoms": 0.04}, "moments_muB": {"cell": 0.0, "Si12": -0.4, "Si11": 0.39}, "gap_eV": {"r²SCAN+rVV10": 1.02, "HSE06-D3(BJ)": 1.33}, "dipole_e_Å": -0.09}, {"state": "the surface after the step", "is": "a minimum", "bonded_neighbours_Å": {"Si11": "Si12 2.29, Si27 2.39, Si23 2.39", "Si12": "Si11 2.29, Si24 2.32, Si28 2.33"}, "loewdin_charges_e": {"Si11": -0.14, "Si12": 0.21, "mean of all atoms": 0.04}, "gap_eV": {"r²SCAN+rVV10": 1.15, "HSE06-D3(BJ)": 1.53}, "band_edges_from_the_vacuum_eV": {"r²SCAN+rVV10": {"highest_filled": -5.14, "lowest_empty": -4.0}, "HSE06-D3(BJ)": {"highest_filled": -5.33, "lowest_empty": -3.79}}, "dipole_e_Å": 0.07}, {"state": "the leaving gas", "is": "a molecule of HCl", "lengths_Å": {"Cl159–H158": 1.28}, "stiff_vibrations_per_cm": [2970], "bonded_neighbours_Å": {"H158": "Cl159 1.28", "Cl159": "H158 1.28"}, "loewdin_charges_e": {"H158": 0.28, "Cl159": -0.19, "mean of all atoms": 0.05}, "homo_lumo_gap_eV": {"r²SCAN+rVV10": 7.77, "HSE06-D3(BJ)": 8.29}}]}, "structures": {"about": "Positions in Å of the reacting groups and the atoms that hold them, with the vacuum along +z. The slab is periodic in its plane, so two bonded atoms may be printed a cell apart. The minima and saddles are r²SCAN+rVV10's.", "the path's start": "Si11 8.39 7.64 14.95; Si12 10.81 7.68 14.99; Si23 7.83 5.67 13.74; Si24 11.40 5.76 13.76; Si27 7.79 9.60 13.76; Si28 11.42 9.61 13.78; H158 11.31 7.67 16.39; Cl159 7.62 7.64 16.88", "the path's end": "Si11 8.42 7.63 14.85; Si12 10.71 7.68 14.78; Si23 7.83 5.64 13.75; Si24 11.40 5.71 13.76; Si27 7.79 9.63 13.79; Si28 11.42 9.66 13.78; H158 9.28 8.50 17.25; Cl159 9.51 9.34 18.21"}, "notes_on_the_results": {"doubts": ["In at least one state a bare dimer is flat, with opposed spins, where the clean face's are buckled. ", "Another proposed path, which might be lower, came to nothing in DFT. It reacted in another way first."]}, "run_times": ["relaxations with the learned potential PET-MAD and D3(BJ) (159 atoms): 30 s on 8 vCPUs (AMD EPYC).", "search for the step's paths with the learned potential PET-MAD and D3(BJ) (159 atoms): 3,201 s on 16 vCPUs (AMD EPYC).", "r²SCAN+rVV10 relaxation in our DFT code, with the learned potential PET-MAD choosing the steps, 4 runs (157 to 159 atoms): 60 to 314 s each on 16 vCPUs (AMD EPYC).", "r²SCAN+rVV10 single point in our DFT code, with a search for lower electronic states, 7 runs (157 to 159 atoms): 81 to 318 s each on 16 vCPUs (AMD EPYC).", "r²SCAN+rVV10 search for saddles and their ends in our DFT code, with the learned potential PET-MAD choosing the steps (159 atoms): 27,068 s on 16 vCPUs (Intel Xeon).", "r²SCAN+rVV10 relaxation of a molecule in our DFT code, with the learned potential PET-MAD choosing the steps (2 atoms): 18 s on 8 vCPUs (Intel Xeon).", "r²SCAN+rVV10 single point of a molecule in our DFT code, with a search for lower electronic states (2 atoms): 16 s on 8 vCPUs (Intel Xeon).", "rev-vdW-DF2 single point of a molecule in our DFT code, with a search for lower electronic states (2 atoms): 12 s on 8 vCPUs (AMD EPYC).", "RPBE single point of a molecule in our DFT code, with a search for lower electronic states (2 atoms): 6 s on 8 vCPUs (AMD EPYC).", "HSE06-D3(BJ) single point of a molecule in our DFT code, with a search for lower electronic states (2 atoms): 11 s on 8 vCPUs (AMD EPYC).", "rev-vdW-DF2 single point in our DFT code, with a search for lower electronic states (159 atoms): 102 s on 16 vCPUs (AMD EPYC).", "RPBE single point in our DFT code, with a search for lower electronic states (159 atoms): 80 s on 16 vCPUs (AMD EPYC).", "HSE06-D3(BJ) single point in our DFT code, with a search for lower electronic states (159 atoms): 27 s on one H200.", "rev-vdW-DF2 single points on 2 structures in our DFT code, with a search for lower electronic states (159 atoms): 363 s on 16 vCPUs (AMD EPYC).", "RPBE single points on 2 structures in our DFT code, with a search for lower electronic states (159 atoms): 258 s on 16 vCPUs (AMD EPYC).", "HSE06-D3(BJ) single points on 2 structures in our DFT code, with a search for lower electronic states (159 atoms): 48 s on one H200.", "r²SCAN+rVV10 force constants by finite differences in our DFT code, 3 runs (157 to 159 atoms): 515 to 2,524 s each on 16 vCPUs (AMD EPYC).", "r²SCAN+rVV10 force constants by finite differences in our DFT code (2 atoms): 21 s on 8 vCPUs (AMD EPYC)."]}